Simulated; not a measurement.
{"film": "amorphous InGaZnO₄ (cooled at 3 K/ps)", "defect": "one added H", "series": "Added H atoms in amorphous InGaZnO₄ (cooled at 3 K/ps), from site to site", "method": "Plane-wave PAW DFT in our DFT code, at the one k-point (¼, ¼, ¼) and at the film's own fixed lattice. r²SCAN found the structures, with the middle of a smooth cutoff at 330 eV in the searches and then at 540 eV. HSE06, DD-PBE0 and HISS are single points at those structures, at 510 eV. DD-PBE0 has 1/ε∞ = 0.275 of exact exchange, by the film's calculated ε∞, and HISS is a double range-separated hybrid. An even number of electrons was relaxed without spin, and then tested for a lower magnetic state in r²SCAN, but in the hybrids only at saddles with a narrow gap. \"HSE06, relaxed\" is no single point, but has each structure converged again in HSE06. At each charge DFT relaxed starting structures about the site, and for a full shell that stayed there a learned potential proposed more. The lowest form at the site was taken, which needn't be the lowest in the cell. Where hops were searched, it then settled, step by step, into any lower minimum that it reaches with its electrons kept, either over less than 0.2 eV or, if that minimum is no hop away, by a way no higher than its lowest hop. Values are for the settled form unless they say otherwise. H was searched throughout one sphere, of radius 3.5 Å about an O, so its forms lie at different places. At +1 it's a hydroxyl. At −1 it was searched as H⁻ on metal, and separately as a hydroxyl beside two electrons that metals trap within 4.2 Å of the H, and a level takes the lower of those in each method unless it says otherwise. That second search mostly began by drawing two metals together as the O between them made way. It had no learned potential, hops or settling, so how fast its form arises is unknown, and charge 0 wasn't started from it. A hop moves an O or H by over 1.5 Å to another site, or changes what an H is bonded to. It keeps any trapped electrons at every minimum and saddle on its way, and in r²SCAN has a barrier back of at least 0.15 eV. Its barrier is r²SCAN's highest saddle over the start, with no zero-point energy or correction for images. Where it has several, those within 0.1 eV of that one were tested too, and some lower ones, as where its prefactor is large. Its rate adds the waiting time over any of them that lengthens the wait by a quarter or more in some method. An untested one may still be the slowest. A rate is along that one way, and counts no time in any minimum but the start. A hop's end may fall further. A single hop may be undone, so these aren't the activation energies of diffusion. Climbing-image nudged elastic bands (NEBs) ran towards the likeliest neighbouring minima. A saddle was sought at each hump, and any that converged was relaxed down both sides, until saddles, or NEBs with no hump, joined the two ends, or a few rounds had run. The lowest hops found are given, with each sort of end in turn. Rates are from harmonic transition-state theory with quantum modes and no thermal expansion, times Skodje and Truhlar's tunnelling factor for a parabolic barrier. A prefactor is one saddle's rate divided by exp(−barrier/kT), so it includes the zero-point energy, which the barrier leaves out. Every method's rate has r²SCAN's prefactor, in which any other mode within 15 cm⁻¹ of zero counts as 15. The modes are the whole cell's, at the lower cutoff. Structures and charges are r²SCAN's. In, Ga and Zn count as bonded to O within 2.65, 2.35 and 2.5 Å, and to H within 2.45, 2.2 and 2.25. A bond to O is broken or made if it passes that by 0.15 Å on both sides. Coordinates are in Å from the O, the vacant site, the H or the middle of two H.", "film's_making": "The film is modelled by 8 cubic, periodic and stoichiometric cells of 168 atoms, with no surface and no hydrogen of their own. A learned potential cooled each from a melt, at 3 K/ps from 1,900 to 700 K, at no pressure. r²SCAN relaxed the cells to zero pressure, though a cube keeps a shear stress of about 1 GPa, and aged them: it put a vacancy (neutral, and +2) or a proton at each O, or a hydride beside each metal atom, relaxed, undid that and relaxed again, and kept any form that was over 0.04 eV lower with no O–O or metal–metal bond. A wider search can still find lower ones. A sputtered or ALD film isn't made so, and its structure may differ.", "known_errors": "At 34 sites r²SCAN's search was repeated with twice the effort and another seed. Of their 50 lowest barriers, 37 stayed within 0.05 eV. The rest moved by a median of 24%, and three several-fold, mostly as the defect began in another form. At the full cutoff and with opposite finite differences, 12 hops' r²SCAN prefactors moved by 0.08 of a decade (root mean square; 20%), but the harmonic approximation itself wasn't tested. Converged again in cells eight times as large, in r²SCAN at the lower cutoff, 61 barriers moved by 0.10 eV (root mean square; 12% of their mean), and most where the defect rearranges the film widely. Nine more had saddles whose filled level lay over r²SCAN's conduction edge or within 0.3 eV of it, and at least four of those ionised. Even with their electrons kept at the defect, the nine fell by 25% on average (17% in HSE06 at those structures), and two by over 75%. At the same structures, 31 r²SCAN barriers differed in VASP by 0.05 eV (root mean square; 6%). Against the RPA at the same structures, 36 barriers of defects with H were on average 12% lower in r²SCAN, and 7 to 8% in HSE06 and DD-PBE0, while HISS's scattered by 12%. For 24 of bare vacancies, the root mean square difference was 5% in HSE06 and DD-PBE0, 10% in r²SCAN and 14% in HISS. ", "lab_check": "We found no measurement of single hops in a film, or of H⁻'s, so only H⁺'s long-range diffusion was tested. For H⁺ in crystalline In₂O₃, HSE06's diffusivity at 450 °C was 6 times the measured one, within our bar of 30 times, but its activation energy was 44% (0.21 eV) too high, which misses our bar of 25%. In amorphous InGaZnO₄, HSE06's diffusivity (a geometric mean of eight cells) was off from four measured ones by a factor of 12 (from the logarithms' root mean square), within the bar of 30, being about 12 times too low at 100 °C and 19 times too high at 400. Its activation energy was 54% (0.44 eV) over the slope through those four, which misses the bar of 25%, and the other methods' were 46 to 68% over. The search was widened after the first comparison, in which HSE06 had a factor of 14 and 61%. The four are from one study, by way of a later paper's figure, of films rich in H whose ratio we took to be 1:1:1, and don't lie on one line: deuterium's slope up to 200 °C is 0.89 eV, and H's from 300 °C is 1.29. In crystalline ZnO, where we set no bar as measured slopes disagree, HSE06's diffusivity at 300 °C was about 85 times two measured ones, which traps may lower. Models of films' anneals and transistors' drift that were built on like calculations have missed their tests against measurements.", "cell": {"atoms": "In24 Ga24 Zn24 O96", "side_Å": 12.9, "film's_density_g/cm³": 5.88}, "site": "cell 6, site 120, an O that was chosen at random, apart from its cell's others", "charges": [{"charge": "+1", "start": {"hydrogen_is": "a hydroxyl", "hydrogen": [{"nearest_O_Å": 0.979, "next_O_Å": 1.86, "between_those_O_Å": 2.81, "nearest_O's_metals": "In at 2.14 Å (5 O), In at 2.25 Å (5 O)", "Bader_charge_e": 0.6}]}, "search": "15 relaxations at neighbouring places, 20 NEBs and 25 saddles", "hops": [{"hop": "the proton moves to another O", "saddles_on_the_way": 3, "H_moves_Å": [3.13], "film's_change": {"furthest_move": "Ga by 0.54 Å", "move_over_0.5_Å": "1 Ga", "bonds_broken": "1 In–O, 1 Ga–O and 1 Zn–O", "bonds_made": "1 Ga–O"}, "saddle": {"its_unstable_mode_moves_most": "H", "hydrogen": [{"nearest_O_Å": 1.161, "next_O_Å": 1.28, "between_those_O_Å": 2.42, "nearest_O's_metals": "Ga at 1.89 Å (4 O), Zn at 1.93 Å (4 O), Zn at 2.31 Å (5 O)", "Bader_charge_e": 0.61}], "atoms_within_3.5_Å_of_the_moving_H_xyz": "H 0.00 0.00 0.00; O -0.01 1.03 0.53; O 0.10 -1.24 -0.32; Ga 0.41 -1.61 1.66; Zn -1.59 0.74 1.60; In 2.36 -0.33 -0.57; O 0.80 1.35 -2.20; O -1.24 -1.05 2.31; Ga 1.30 2.19 1.25; O 2.16 -1.14 1.46; Zn -0.21 2.63 -1.11; O -1.86 0.01 -2.19; In -1.45 -1.92 -1.69; O -3.17 0.09 0.53; Ga -2.94 0.99 -1.08; O 2.85 1.59 0.44; O -2.12 2.65 -0.73", "imaginary_wavenumber_cm⁻¹": 640}, "end": {"hydrogen_is": "a hydroxyl", "hydrogen": [{"nearest_O_Å": 0.987, "next_O_Å": 1.82, "between_those_O_Å": 2.74, "nearest_O's_metals": "Ga at 1.94 Å (4 O), Zn at 1.99 Å (4 O)", "Bader_charge_e": 0.61}]}, "end_over_the_start_eV": {"r²SCAN": 0.46, "HSE06": 0.45, "DD-PBE0": 0.45, "HISS": 0.47, "HSE06, relaxed": 0.43}, "barrier_eV": {"r²SCAN": 0.7, "HSE06": 0.76, "DD-PBE0": 0.78, "HISS": 0.88, "HSE06, relaxed": 0.74}, "barrier's_range_across_methods": {"eV": 0.18, "percent_of_their_mean": 23}, "repeats": [{"method": "Exact exchange with RPA correlation in our DFT code, on r²SCAN's orbitals, with a screening cutoff of 200 eV and at the same k-point and structures. The program warns of so coarse a mesh, but in one InGaZnO₄ cell a 2×2×2 one moved a level and two barriers by under 0.01 eV (about 1% of a barrier).", "barrier_eV": 0.8}], "zero-point_change_eV": -0.13, "other_saddles_that_slow_it": [{"over_r²SCAN's_highest_eV": {"r²SCAN": -0.01, "HSE06": -0.02, "DD-PBE0": -0.03, "HISS": -0.09}, "imaginary_wavenumber_cm⁻¹": 142, "zero-point_change_eV": -0.03, "prefactor_THz": {"100 °C": 85.0, "250 °C": 81.0, "400 °C": 79.0}}], "rates": {"100 °C": {"prefactor_THz": 220.0, "log10_of_the_rate_per_second": {"r²SCAN": 4.4, "HSE06": 3.7, "DD-PBE0": 3.5, "HISS": 2.4, "HSE06, relaxed": 3.9}, "range_in_decades": 2.0, "H's_rate_over_D's": 1.9}, "250 °C": {"prefactor_THz": 80.0, "log10_of_the_rate_per_second": {"r²SCAN": 6.9, "HSE06": 6.4, "DD-PBE0": 6.2, "HISS": 5.4, "HSE06, relaxed": 6.5}, "range_in_decades": 1.5, "H's_rate_over_D's": 1.8}, "400 °C": {"prefactor_THz": 47.0, "log10_of_the_rate_per_second": {"r²SCAN": 8.2, "HSE06": 7.9, "DD-PBE0": 7.7, "HISS": 7.0, "HSE06, relaxed": 8.0}, "range_in_decades": 1.2, "H's_rate_over_D's": 1.7}}, "notes": ["Its rates, and H's over D's (in r²SCAN), count the other saddle given too, while the barrier and the prefactor beside them are those of r²SCAN's highest alone. A height over it is from single points at both saddles, as the search left them, with spin tested only at a narrow gap. Relaxed HSE06 takes HSE06's."]}, {"hop": "the proton moves to another O", "saddles_on_the_way": 1, "H_moves_Å": [1.36], "film's_change": {"furthest_move": "Ga by 0.55 Å", "move_over_0.5_Å": "1 Ga and 1 O", "bonds_broken": "1 Ga–O", "bonds_made": "1 Ga–O"}, "saddle": {"its_unstable_mode_moves_most": "H", "hydrogen": [{"nearest_O_Å": 1.164, "next_O_Å": 1.33, "between_those_O_Å": 2.45, "nearest_O's_metals": "Ga at 1.87 Å (5 O), Zn at 2.10 Å (5 O), Zn at 2.27 Å (4 O), In at 2.60 Å (6 O)", "Bader_charge_e": 0.62}], "atoms_within_3.5_Å_of_the_moving_H_xyz": "H 0.00 0.00 0.00; O 0.78 -0.85 -0.15; O -1.06 0.63 0.49; In -1.38 -1.39 1.18; O 1.02 1.84 -1.12; Zn 2.45 0.30 -0.73; Ga 0.51 -2.00 -1.60; O -0.45 -0.56 -2.62; O -2.70 -1.25 -0.58; In -2.84 0.93 -0.59; Zn 0.05 1.29 -2.78; O 2.71 1.22 0.98; In 0.84 2.97 0.73; O -1.03 -0.44 3.11; O 0.78 1.90 2.61; Zn 2.52 -2.17 0.49", "imaginary_wavenumber_cm⁻¹": 869}, "end": {"hydrogen_is": "a hydroxyl", "hydrogen": [{"nearest_O_Å": 0.981, "next_O_Å": 2.0, "between_those_O_Å": 2.87, "nearest_O's_metals": "Ga at 1.92 Å (5 O), In at 2.34 Å (6 O), Zn at 2.44 Å (4 O), Zn at 2.46 Å (5 O)", "Bader_charge_e": 0.62}]}, "end_over_the_start_eV": {"r²SCAN": 0.34, "HSE06": 0.39, "DD-PBE0": 0.41, "HISS": 0.47, "HSE06, relaxed": 0.39}, "barrier_eV": {"r²SCAN": 0.78, "HSE06": 0.83, "DD-PBE0": 0.85, "HISS": 0.95, "HSE06, relaxed": 0.83}, "barrier's_range_across_methods": {"eV": 0.17, "percent_of_their_mean": 20}, "zero-point_change_eV": -0.13, "rates": {"100 °C": {"prefactor_THz": 680.0, "log10_of_the_rate_per_second": {"r²SCAN": 4.3, "HSE06": 3.6, "DD-PBE0": 3.3, "HISS": 2.0, "HSE06, relaxed": 3.7}, "range_in_decades": 2.3, "H's_rate_over_D's": 4.5}, "250 °C": {"prefactor_THz": 190.0, "log10_of_the_rate_per_second": {"r²SCAN": 6.7, "HSE06": 6.3, "DD-PBE0": 6.0, "HISS": 5.1, "HSE06, relaxed": 6.3}, "range_in_decades": 1.6, "H's_rate_over_D's": 2.9}, "400 °C": {"prefactor_THz": 100.0, "log10_of_the_rate_per_second": {"r²SCAN": 8.1, "HSE06": 7.8, "DD-PBE0": 7.6, "HISS": 6.9, "HSE06, relaxed": 7.8}, "range_in_decades": 1.3, "H's_rate_over_D's": 2.3}}}, {"hop": "the proton moves to another O", "saddles_on_the_way": 1, "H_moves_Å": [1.31], "film's_change": {"furthest_move": "Zn by 0.53 Å", "move_over_0.5_Å": "1 Zn and 1 O", "bonds_broken": "1 Zn–O", "bonds_made": "1 Ga–O"}, "saddle": {"its_unstable_mode_moves_most": "H", "hydrogen": [{"nearest_O_Å": 1.017, "next_O_Å": 1.69, "between_those_O_Å": 2.62, "nearest_O's_metals": "Ga at 1.95 Å (5 O), Zn at 2.19 Å (4 O), In at 2.26 Å (6 O)", "Bader_charge_e": 0.65}], "atoms_within_3.5_Å_of_the_moving_H_xyz": "H 0.00 0.00 0.00; O 0.61 0.63 -0.53; O -1.22 -0.25 1.14; In 0.60 1.88 1.36; O 0.85 -2.24 0.35; Zn -0.15 0.03 -2.49; Zn 2.48 -1.14 -0.12; O -0.51 -1.80 -2.10; Ga 2.15 1.43 -1.39; O 2.56 -0.10 1.51; In -1.01 -2.37 1.50; In -2.99 -0.25 0.01; O -0.60 3.16 -0.31; O -1.72 1.12 -2.53; O 0.69 0.74 3.19", "imaginary_wavenumber_cm⁻¹": 182}, "end": {"hydrogen_is": "a hydroxyl", "hydrogen": [{"nearest_O_Å": 0.985, "next_O_Å": 1.94, "between_those_O_Å": 2.92, "nearest_O's_metals": "Ga at 1.95 Å (5 O), In at 2.24 Å (6 O), Zn at 2.28 Å (4 O)", "Bader_charge_e": 0.61}]}, "end_over_the_start_eV": {"r²SCAN": 0.39, "HSE06": 0.44, "DD-PBE0": 0.46, "HISS": 0.53, "HSE06, relaxed": 0.43}, "barrier_eV": {"r²SCAN": 0.79, "HSE06": 0.83, "DD-PBE0": 0.84, "HISS": 0.89, "HSE06, relaxed": 0.83}, "barrier's_range_across_methods": {"eV": 0.1, "percent_of_their_mean": 12}, "zero-point_change_eV": -0.08, "rates": {"100 °C": {"prefactor_THz": 150.0, "log10_of_the_rate_per_second": {"r²SCAN": 3.5, "HSE06": 3.0, "DD-PBE0": 2.8, "HISS": 2.2, "HSE06, relaxed": 3.0}, "range_in_decades": 1.3, "H's_rate_over_D's": 1.6}, "250 °C": {"prefactor_THz": 93.0, "log10_of_the_rate_per_second": {"r²SCAN": 6.3, "HSE06": 6.0, "DD-PBE0": 5.8, "HISS": 5.4, "HSE06, relaxed": 6.0}, "range_in_decades": 0.9, "H's_rate_over_D's": 1.4}, "400 °C": {"prefactor_THz": 71.0, "log10_of_the_rate_per_second": {"r²SCAN": 7.9, "HSE06": 7.6, "DD-PBE0": 7.5, "HISS": 7.2, "HSE06, relaxed": 7.7}, "range_in_decades": 0.7, "H's_rate_over_D's": 1.3}}}]}, {"charge": "−1", "start": {"hydrogen_is": "H on metal", "hydrogen": [{"nearest_O_Å": 2.36, "its_metals": "Zn at 1.59 Å (4 O), Ga at 1.74 Å (4 O)", "Bader_charge_e": -0.45}]}, "search": "22 relaxations at neighbouring places, 16 NEBs and 23 saddles", "ionising": "It can give electrons to the conduction band, as it becomes a hydroxyl. In r²SCAN the lowest such way found has its top 1.26 eV over the start. That is only an upper bound, and has no rate, since the band lies well over its true edge at this k-point.", "hops": [{"hop": "H moves among the metals", "saddles_on_the_way": 1, "H_moves_Å": [1.54], "film's_change": {"furthest_move": "Zn by 0.85 Å", "move_over_0.5_Å": "1 Zn, 1 In, 1 Ga and 1 O", "bonds_broken": "1 In–O, 2 Ga–O and 1 Zn–O", "bonds_made": "2 In–O and 1 Ga–O"}, "saddle": {"its_unstable_mode_moves_most": "H", "hydrogen": [{"nearest_O_Å": 2.495, "its_metals": "Zn at 1.68 Å (4 O), Zn at 2.08 Å (4 O)", "Bader_charge_e": -0.46}], "atoms_within_3.5_Å_of_the_moving_H_xyz": "H 0.00 0.00 0.00; Zn 0.30 1.59 -0.46; Zn -0.30 -2.06 -0.09; Ga 2.00 -0.52 1.21; O 0.81 0.35 2.33; O 1.60 -1.91 0.15; O 0.08 0.97 -2.34; O -1.46 2.08 0.80; Ga -0.61 1.55 2.41; O -1.15 -2.12 -1.81; O -0.71 -2.49 1.73; O 1.83 2.46 0.70; Ga -2.99 1.04 0.38; Ga -1.68 0.93 -2.77; O -2.93 0.97 -1.44; O 3.42 0.11 0.13", "imaginary_wavenumber_cm⁻¹": 98}, "end": {"hydrogen_is": "H on metal", "hydrogen": [{"nearest_O_Å": 2.435, "its_metals": "Zn at 1.68 Å (3 O), Zn at 1.84 Å (4 O)", "Bader_charge_e": -0.47}]}, "end_over_the_start_eV": {"r²SCAN": 0.08, "HSE06": 0.11, "DD-PBE0": 0.12, "HISS": 0.22, "HSE06, relaxed": 0.11}, "barrier_eV": {"r²SCAN": 0.25, "HSE06": 0.25, "DD-PBE0": 0.25, "HISS": 0.3, "HSE06, relaxed": 0.23}, "barrier's_range_across_methods": {"eV": 0.07, "percent_of_their_mean": 26}, "repeats": [{"method": "Exact exchange with RPA correlation in our DFT code, on r²SCAN's orbitals, with a screening cutoff of 200 eV and at the same k-point and structures. The program warns of so coarse a mesh, but in one InGaZnO₄ cell a 2×2×2 one moved a level and two barriers by under 0.01 eV (about 1% of a barrier).", "barrier_eV": 0.24}], "zero-point_change_eV": -0.07, "rates": {"100 °C": {"prefactor_THz": 87.0, "log10_of_the_rate_per_second": {"r²SCAN": 10.6, "HSE06": 10.6, "DD-PBE0": 10.5, "HISS": 9.9, "HSE06, relaxed": 10.8}, "range_in_decades": 0.9, "H's_rate_over_D's": 1.5}, "250 °C": {"prefactor_THz": 59.0, "log10_of_the_rate_per_second": {"r²SCAN": 11.4, "HSE06": 11.4, "DD-PBE0": 11.3, "HISS": 10.9, "HSE06, relaxed": 11.6}, "range_in_decades": 0.6, "H's_rate_over_D's": 1.3}, "400 °C": {"prefactor_THz": 49.0, "log10_of_the_rate_per_second": {"r²SCAN": 11.8, "HSE06": 11.8, "DD-PBE0": 11.8, "HISS": 11.5, "HSE06, relaxed": 12.0}, "range_in_decades": 0.5, "H's_rate_over_D's": 1.2}}}, {"hop": "H moves among the metals", "saddles_on_the_way": 1, "H_moves_Å": [2.42], "film's_change": {"furthest_move": "Ga by 0.48 Å", "bonds_made": "1 In–O and 1 Ga–O"}, "saddle": {"its_unstable_mode_moves_most": "H", "hydrogen": [{"nearest_O_Å": 2.392, "its_metals": "In at 1.90 Å (5 O)", "Bader_charge_e": -0.46}], "atoms_within_3.5_Å_of_the_moving_H_xyz": "H 0.00 0.00 0.00; In 1.76 -0.09 -0.70; Ga 0.51 -0.06 2.32; O -0.01 -1.66 1.73; O -1.59 1.50 -1.12; O 0.38 0.11 -2.47; O 2.05 0.56 1.43; Zn -1.26 2.32 0.56; In -1.40 -1.05 -2.19; Zn -1.79 -1.96 1.04; O 1.60 2.27 -0.84; O 2.07 -2.19 -0.50; In 0.03 2.18 -2.36; O -2.71 -1.61 -0.63; Ga 1.90 2.40 1.25; O 0.19 2.90 1.69; O -0.91 0.74 3.24", "imaginary_wavenumber_cm⁻¹": 156}, "end": {"hydrogen_is": "H on metal", "hydrogen": [{"nearest_O_Å": 2.311, "its_metals": "In at 1.79 Å (5 O), In at 2.31 Å (5 O)", "Bader_charge_e": -0.41}]}, "end_over_the_start_eV": {"r²SCAN": 0.4, "HSE06": 0.43, "DD-PBE0": 0.44, "HISS": 0.52, "HSE06, relaxed": 0.43}, "barrier_eV": {"r²SCAN": 0.8, "HSE06": 0.83, "DD-PBE0": 0.84, "HISS": 0.98, "HSE06, relaxed": 0.78}, "barrier's_range_across_methods": {"eV": 0.2, "percent_of_their_mean": 23}, "zero-point_change_eV": -0.1, "rates": {"100 °C": {"prefactor_THz": 640.0, "log10_of_the_rate_per_second": {"r²SCAN": 4.1, "HSE06": 3.6, "DD-PBE0": 3.4, "HISS": 1.6, "HSE06, relaxed": 4.2}, "range_in_decades": 2.7, "H's_rate_over_D's": 1.7}, "250 °C": {"prefactor_THz": 370.0, "log10_of_the_rate_per_second": {"r²SCAN": 6.9, "HSE06": 6.6, "DD-PBE0": 6.5, "HISS": 5.1, "HSE06, relaxed": 7.0}, "range_in_decades": 1.9, "H's_rate_over_D's": 1.4}, "400 °C": {"prefactor_THz": 290.0, "log10_of_the_rate_per_second": {"r²SCAN": 8.5, "HSE06": 8.3, "DD-PBE0": 8.2, "HISS": 7.1, "HSE06, relaxed": 8.6}, "range_in_decades": 1.5, "H's_rate_over_D's": 1.3}}}]}], "note_on_the_runs": "A run of rough relaxations has up to four, with the time of all and the steps of the longest.", "run_times": ["rough r²SCAN relaxations of a search, in our DFT code, 10 runs (169 atoms): 94 to 497 s each on 8 vCPUs (AMD EPYC).", "rough r²SCAN bands, with their saddles and descents, in our DFT code, 36 runs (169 atoms): 213 to 2,160 s each on 8 vCPUs (AMD EPYC, Intel Xeon).", "r²SCAN saddle search and single point, in our DFT code, 6 runs (169 atoms): 234 to 268 s each on 8 vCPUs (AMD EPYC).", "single points in HSE06, DD-PBE0, HISS, with the search for lower states, in our DFT code, 10 runs (169 atoms): 38 to 90 s each on one H200.", "HSE06 saddle search and single point, in our DFT code, 5 runs (169 atoms): 34 to 74 s each on one H200.", "r²SCAN relaxation and single point, in our DFT code, 5 runs (169 atoms): 167 to 223 s each on 8 vCPUs (AMD EPYC).", "HSE06 relaxation and single point, in our DFT code, 5 runs (169 atoms): 21 to 27 s each on one H200.", "the whole cell's rough r²SCAN force constants, by finite differences, in our DFT code, 7 runs (169 atoms): 161 to 184 s each on one H200.", "single point with r²SCAN, then the RPA, in our DFT code, 4 runs (169 atoms): 86 to 89 s each on one H200.", "the whole cell's rough r²SCAN force constants, by finite differences, in our DFT code (169 atoms): 169 s on one H100.", "single points in r²SCAN, HSE06, DD-PBE0, HISS, with the search for lower states, in our DFT code, 2 runs (169 atoms): 39 to 41 s each on one H100."]}